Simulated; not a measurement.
{"formula": "LiIrF5", "space_group": "C2/c", "property": "magnetic ground state among collinear orders", "method": {"name": "r²SCAN", "program": "The DFT code, and the DFT code for spin–orbit coupling, in r²SCAN's locally collinear form", "known_error": "On insulators without a U in our tests, it told rightly whether a magnet has a net moment or is an antiferromagnet in 124 of 135, missed measured ordered moments by 0.4 μB on average, and gave an order to 9 of 22 that really have none. Its competing phases and elements may have used any of our builds. Put on one zero, their energies agreed within 0.13 meV per atom in nine of ten, but about one magnetic run in fifty ended in another state."}, "notes": ["The moments are spins alone, and a site's is that within a sphere whose radius is about 0.4 of its atom's shortest bond. That holds only a third to three quarters of a 4d or 5d ion's spin.", "A label such as F2 counts that element's sites, in the structure's order.", "The values with spin–orbit coupling rest on a further run, with no atom moved and the spins started along c. All the others leave it out.", "The magnetic orders were compared without spin–orbit coupling, which is strong on Ir, and can change which is lowest."], "caution": "Some of these results are doubtful; see the notes after them.", "values": {"magnetic_order": "antiferromagnetic", "kind_of_order_is_decided_in_this_method": true, "net_moment_μB_per_formula_unit": 0.0, "site_moments_μB": {"Ir": [0.5, -0.5], "F2": [0.06, -0.06], "F3": [0.07, -0.07]}, "with_spin_orbit": {"sizes_of_spin_moments_μB": {"Ir": 0.33}}, "without_it_on_the_same_k_points": {"sizes_of_spin_moments_μB": {"Ir": 0.5}}, "list_of_orders": [{"order": "the ground state's order (spins opposed in all of the Ir–Ir pairs at 3.72 Å, half at 5.28 Å, none at 6.57 Å, all at 7.40 Å, none at 7.44 Å and all at 7.46 Å)", "energy_meV_per_magnetic_atom": -1.2}, {"order": "spins opposed in half of the Ir–Ir pairs at 3.72 Å, 3/4 at 5.28 Å, none at 6.57 Å, half at 7.40 Å, 2/3 at 7.44 Å and none at 7.46 Å", "energy_meV_per_magnetic_atom": -1.2}, {"order": "spins opposed in none of the Ir–Ir pairs at 3.72 Å, all at 5.28 Å, none at 6.57 Å, none at 7.40 Å, 2/3 at 7.44 Å and all at 7.46 Å", "energy_meV_per_magnetic_atom": -1.1}, {"order": "spins opposed in all of the Ir–Ir pairs at 3.72 Å, half at 5.28 Å, all at 6.57 Å, none at 7.40 Å, 1/3 at 7.44 Å and half at 7.46 Å", "energy_meV_per_magnetic_atom": -0.9}, {"order": "parallel spins", "energy_meV_per_magnetic_atom": 0}]}, "structure": {"cell": {"a": 8.262, "b": 6.572, "c": 7.43, "beta": 116.47}, "sites": [["Li", "4e", 0, 0.4688, 0.25], ["Ir", "4a", 0, 0, 0], ["F", "4e", 0, 0.8871, 0.25], ["F", "8f", 0.0354, 0.2809, 0.4574], ["F", "8f", 0.2449, 0.4556, 0.8582]], "relaxed_in": "r²SCAN", "starting_structure": "a calculated one from the Alexandria database"}, "ground_state": {"method": "r²SCAN", "program": "The DFT code, and the DFT code for spin–orbit coupling, in r²SCAN's locally collinear form", "energy_above_hull_meV_per_atom": 18}, "notes_on_the_results": {"notes": ["By their coarse meshes of k-points, the list's energies can be several meV off.", "Spins are opposed in all of the Ir–Ir pairs at 3.72 Å and in half at 5.28 Å. The spins form alternating (1 0 −1) layers, 3.3 Å apart.", "This is the lowest state found from nine collinear starts. The list's distances and energies, per Ir, are from rougher runs with fewer k-points, on the structure relaxed from parallel spins. With the full k-points, and relaxed only where that promised a gain, this state lies 1.2 meV per Ir below parallel spins. Relaxing this order promised next to no gain, so its structure is the one to which the parallel start relaxed. The list leaves out further states, from −0.7 up.", "Without a U, the gap in r²SCAN of a compound with moments on an open d shell can be several times too narrow.", "The two runs' gaps are 0.77 eV with the coupling and 0.72 eV without it, and the gap that is given adds that change to the ground state's own. With the coupling, single spins ended up to 23° from their starting order and axis, so its changes include that.", "With spin–orbit coupling, Ir's spin density can point many ways within each atom, and r²SCAN has no unique form for that. The run with it takes the locally collinear form, which follows the spin's direction at each point. The gap and Ir's spin can depend strongly on that choice, and on the code. The projected form, which is the DFT code's default and takes only the spin along one axis, tends to give narrower gaps, and the multicollinear form wider ones. None is known to be the most accurate.", "The integral of the spin density's size, whatever its direction, is 1.06 μB per formula unit with the coupling and 1.07 without it."]}}